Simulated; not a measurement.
{"formula": "Li2WO3(TeO3)", "space_group": "P2_1/c", "property": "the gap and the moments in a hybrid functional", "method": {"name": "a hybrid functional, starting from the crystal as relaxed in r²SCAN", "program": "dft", "settings": {"hybrid": "B3LYP"}, "run_in": "B3LYP", "as_run": ["The DFT code calculated the crystal as relaxed in r²SCAN, with no atom moved, in B3LYP, which has 20% exact exchange at every range, with parameters fitted to molecules."], "in_general": "Bands and any moments are made self-consistent in the hybrid from the ground state's magnetic order, with atoms held and without spin–orbit coupling. The less a crystal screens, the more exact exchange it needs. In our tests against 125 nonmagnetic solids' measured gaps, HSE06 was mostly nearer where PBE0 gave under 5 eV, which averaged 0.5 too wide. PBE0 was nearer above. Beyond 6.5 eV both fell short. The DFT code gives the levels and the moments, and our own scripts find the band edges among them."}, "notes": ["The DFT code calculated the crystal as relaxed in r²SCAN, with no atom moved, in B3LYP, which has 20% exact exchange at every range, with parameters fitted to molecules."], "values": {"band_gap_by_B3LYP_in_eV": 5.29}, "structure": {"cell": {"a": 5.39, "b": 12.977, "c": 8.507, "beta": 124.83}, "sites": [["Li", "4e", 0.0423, 0.0674, 0.2391], ["Li", "4e", 0.262, 0.1449, 0.0192], ["W", "4e", 0.4756, 0.0926, 0.7567], ["Te", "4e", 0.1805, 0.7041, 0.932], ["O", "4e", 0.1582, 0.0564, 0.7629], ["O", "4e", 0.1928, 0.6924, 0.7092], ["O", "4e", 0.2214, 0.2486, 0.6917], ["O", "4e", 0.3058, 0.0211, 0.1622], ["O", "4e", 0.314, 0.0928, 0.5087], ["O", "4e", 0.3299, 0.6569, 0.4678]], "relaxed_in": "r²SCAN", "starting_structure": "a measured one from the Crystallography Open Database"}, "notes_on_the_results": {"notes": ["Band gap (B3LYP): 5.29 eV, indirect, from Γ to a point near k = (0.02, 0.06, −0.41). The least direct gap is 5.30 eV, at Γ. r²SCAN's own gap is 4.02 eV, and its least direct gap is 4.04 eV. Here k is in the reciprocal axes of the conventional cell."]}, "run_times": {"this_calculation": ["B3LYP single point with band energies (40 atoms, 12 k-points, bands at 7 k-points): 93 s on 16 vCPUs (AMD EPYC)."]}}